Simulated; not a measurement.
{"material": "amorphous Co₆₀Fe₁₉B₁₆Si₅", "nominal_atomic_percent": {"B": 16.0, "Co": 60.0, "Fe": 19.0, "Si": 5.0}, "how_its_cells_were_made": "The learned potential PET-OMat-S 1.0 cooled 4 melts of about 100 atoms (starting temperature 2600 to 2700 K) at 73 to 75 K/ps, with its pressure corrected to DFT's, to 45% of their starting temperature, and then to 300 K in a few ps. VASP, in r²SCAN at one k-point, with collinear spin from a ferromagnetic start, then relaxed each glass's atoms and volume at 0 K. So fast a quench leaves more disorder than a real glass has, and the composition may really crystallise or unmix.", "cell": "Number 4 of 4. One cell's values scatter about the glass's.", "atoms_in_the_cell": {"B": 16, "Co": 60, "Fe": 19, "Si": 5}, "structure": {"method": "A learned potential's quench, relaxed in r²SCAN by VASP.", "cubic_cell_side_angstrom": 10.073, "positions_angstrom": {"B": [[8.69, 7.36, 8.93], [6.93, 9.1, 0.87], [3.32, 3.18, 9.11], [4.15, 9.28, 3.17], [0.72, 5.14, 6.59], [8.1, 6.26, 1.74], [8.29, 3.15, 5.95], [7.2, 0.36, 9.79], [8.57, 3.05, 0.64], [2.45, 5.69, 3.57], [9.06, 1.5, 3.42], [6.07, 1.81, 2.33], [2.69, 3.17, 6.36], [3.23, 2.92, 2.56], [1.26, 5.94, 9.58], [1.46, 8.01, 1.48]], "Co": [[0.23, 0.06, 7.93], [3.64, 4.87, 2.2], [3.4, 9.35, 1.2], [1.24, 9.72, 0.21], [4.13, 1.14, 2.7], [6.63, 2.17, 6.6], [9.1, 3.42, 4.06], [6.91, 2.35, 10.04], [6.94, 9.7, 5.97], [1.67, 3.89, 7.94], [2.99, 9.92, 5.08], [6.44, 7.26, 6.26], [5.49, 8.16, 2.02], [6.79, 4.29, 4.67], [7.4, 3.42, 2.25], [8.05, 8.21, 2.31], [6.1, 4.9, 6.78], [9.76, 2.54, 7.64], [1.55, 3.79, 3.2], [6.2, 9.94, 3.33], [4.67, 9.03, 6.97], [0.87, 1.3, 4.06], [7.39, 6.19, 8.1], [9.38, 1.39, 9.86], [3.17, 5.15, 9.7], [8.82, 8.5, 7.12], [0.42, 7.06, 6.22], [4.64, 6.47, 0.74], [3.21, 7.34, 2.53], [2.21, 6.23, 7.72], [1.55, 1.78, 9.08], [2.96, 9.69, 8.59], [7.03, 7.14, 0.27], [9.05, 1.23, 5.73], [0.46, 9.28, 5.24], [5.58, 0.49, 0.94], [2.29, 7.39, 4.73], [1.57, 5.85, 1.55], [9.94, 2.48, 1.93], [6.85, 8.59, 8.33], [3.98, 6.76, 6.29], [5.6, 0.63, 8.44], [9.67, 6.89, 0.59], [8.73, 5.1, 6.14], [4.93, 8.72, 9.65], [2.63, 7.51, 9.94], [2.57, 4.94, 5.49], [2.19, 8.56, 6.82], [7.99, 0.76, 7.95], [3.94, 4.46, 7.54], [8.27, 5.68, 3.59], [5.85, 4.92, 9.5], [6.17, 5.43, 2.11], [2.98, 2.32, 4.6], [2.2, 3.41, 0.8], [8.06, 4.93, 0.19], [4.61, 5.75, 4.25], [4.83, 8.29, 4.68], [8.55, 7.55, 4.99], [9.77, 5.68, 8.3]], "Fe": [[4.87, 3.25, 0.96], [1.93, 1.38, 1.86], [4.8, 6.78, 8.39], [0.68, 7.95, 8.64], [8.8, 9.13, 9.92], [3.66, 1.33, 10.02], [0.19, 7.54, 3.18], [0.69, 3.29, 5.61], [3.76, 1.73, 7.34], [1.61, 1.17, 6.49], [1.98, 9.34, 3.15], [7.89, 0.87, 1.81], [7.15, 1.89, 4.24], [0.45, 5.53, 4.43], [9.96, 9.84, 2.08], [0.16, 3.93, 9.86], [5.03, 0.9, 5.18], [7.85, 3.71, 8.19], [5.1, 3.34, 3.39]], "Si": [[8.43, 9.68, 4.09], [5.42, 2.95, 8.46], [4.74, 3.39, 5.66], [6.55, 7.13, 3.82], [9.71, 4.8, 2.1]]}}, "density": {"method": "The volume that VASP's r²SCAN gave after the learned potential's quench.", "known_error": "Against 31 measured amorphous metals it was 3% high on average, and its root-mean-square error in a change was 9%.", "g_per_cm3": 7.98}}